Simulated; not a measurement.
{"formula": "NaInTiCl6", "space_group": "P312", "property": "relaxed structure and formation energy", "method": {"name": "r²SCAN+U+rVV10 (U = 1.4 eV on Ti)", "program": "dft", "known_error": "On oxides and halides with a U in our tests, it missed measured formation enthalpies by 0.03 eV per atom and volumes by 2% on average. Its competing phases and elements may have used any of our builds. Put on one zero, their energies agreed within 0.13 meV per atom in nine of ten, but about one magnetic run in fifty ended in another state."}, "notes": ["A learned potential took the relaxation's first steps, and DFT finished it. No distortion of lower symmetry was looked for, except any that an order of spins or orbitals brings, so the crystal may be unstable against one.", "The hull is built from a list of measured and predicted phases of these elements, in the same method. Most of those were relaxed by a learned potential and then loosely by DFT, which in a few left the potential's cell as it was.", "The energies of the metals with a U, and of O₂, F₂ and Cl₂, each have a shift that is fitted to measured formation enthalpies.", "The formation energy is relative to bcc Na, fcc In, Ti's fitted energy and Cl₂'s fitted energy.", "Our list of phases has no other structure of this formula, so none was compared.", "In our tests on five chlorides and bromides, the gap in r²SCAN with a U was up to 1.5 eV too narrow."], "values": {"formation_energy_eV_per_atom": -1.623, "energy_above_hull_meV_per_atom": 101, "band_gap_eV": 0.84, "gap_is_direct": false, "least_direct_gap_eV": 0.95, "density_g_per_cm3": 2.71, "volume_Å3_per_atom": 27.14, "magnetic_order": "none", "dimensions_of_bonding": 3, "is_polar": false, "nearest_neighbours_Å": {"Ti–Cl": 2.36, "Na–Cl": 2.73, "In–Cl": 3.05}, "neighbours": {"Na": "6 Cl at 2.73 Å [NaCl₆ octahedron, angles 73 to 97°]", "In": "6 Cl at 3.05 Å [InCl₆ octahedron, angles 82 to 95°]", "Ti": "6 Cl at 2.36 Å [TiCl₆ octahedron, angles 87 to 94°]", "Cl": "1 Ti at 2.36 Å, 1 Na at 2.73 Å and 1 In at 3.05 Å"}, "shortest_distances_of_other_pairs_Å": {"Na–Ti": 3.9}, "lowest_mixture_of_other_formulas": [{"formula": "TiCl3", "space_group": "P-1", "share_of_atoms": 0.444, "formation_energy_eV_per_atom": -1.898, "structure_is_from": "the Materials Project"}, {"formula": "Na3InCl6", "space_group": "P-31c", "share_of_atoms": 0.37, "formation_energy_eV_per_atom": -1.81, "structure_is_from": "the Materials Project"}, {"formula": "In7Cl9", "space_group": "Pa-3", "share_of_atoms": 0.148, "formation_energy_eV_per_atom": -1.074, "structure_is_from": "the Materials Project"}, {"formula": "InCl3", "space_group": "C2/m", "share_of_atoms": 0.037, "formation_energy_eV_per_atom": -1.377, "structure_is_by_analogy": true}], "energy_above_that_mixture_meV_per_atom": 101}, "structure": {"cell": {"a": 6.758, "c": 6.176}, "sites": [["Na", "1a", 0, 0, 0], ["In", "1d", "1/3", "2/3", 0.5], ["Ti", "1e", "2/3", "1/3", 0], ["Cl", "6l", 0.3745, 0.0586, 0.7767]], "relaxed_in": "r²SCAN+U+rVV10 (U = 1.4 eV on Ti)", "before_relaxation": {"source": "a calculated one from the Alexandria database", "space_group": "P312", "cell": {"a": 6.898, "c": 6.49}, "sites": [["Na", "1a", 0, 0, 0], ["In", "1d", "1/3", "2/3", 0.5], ["Ti", "1e", "2/3", "1/3", 0], ["Cl", "6l", 0.3805, 0.0609, 0.7876]]}}, "notes_on_the_results": {"notes": ["Through its 6 Cl, Na shares edges with 3 Ti, and corners with 6 In. Through its 6 Cl, In shares corners with 6 Na and 6 Ti. Through its 6 Cl, Ti shares edges with 3 Na, and corners with 6 In.", "No moments survive from a start with parallel spins.", "Occupations of the d shells' natural orbitals, out of 1 for each spin, with U = 1.4 eV on Ti: Ti, 0.34 × 2, 0.17 × 2, 0.15 in both spins.", "The band gap is indirect, from A to L. The least direct gap lies at a point near k = (0, 0, 0.48). Here k is in the reciprocal axes of the conventional cell."]}, "run_times": {"relaxation_and_ground_state": ["The learned potential PET-MAD, first guess at the structure, which DFT may not use (9 atoms): 8 s on 4 vCPUs (AMD EPYC).", "r²SCAN+U+rVV10 single point, 2 runs (9 atoms): 16 s (192 k-points) and 17 s (4×4×4 k-mesh, spin-polarised) on 4 vCPUs (Intel Xeon).", "r²SCAN+U+rVV10 relaxation (9 atoms, 4×4×4 k-mesh, 7 steps): 25 s on 4 vCPUs (Intel Xeon).", "r²SCAN+U+rVV10 relaxation, 2 runs (9 atoms, 2 steps): 6 s (192 k-points) and 10 s (96 k-points) on 16 vCPUs.", "r²SCAN+U+rVV10 single point with band energies (9 atoms, 192 k-points, bands at 81 k-points): 13 s on 16 vCPUs (Intel Xeon).", "r²SCAN+U+rVV10 single point with band energies, 2 runs (9 atoms, 192 k-points): 23 s (bands at 21 k-points) and 33 s (bands at 28 k-points) on 4 vCPUs (Intel Xeon).", "Together these used 16 vCPU-minutes."]}}